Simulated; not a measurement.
{"formula": "Ba6RhAg2", "space_group": "P2_1/c", "property": "magnetic ground state among collinear orders", "method": {"name": "r²SCAN", "program": "dft", "known_error": "On metals with no moment on V to Ni or in an f shell in our tests, it told rightly whether a magnet has a net moment or is an antiferromagnet in 4 of 7, gave moments to 7 of 18 that have no magnetic order, and made weak magnets' moments several times too large. Its competing phases and elements may have used any of our builds. Put on one zero, their energies agreed within 0.13 meV per atom in nine of ten, but about one magnetic run in fifty ended in another state."}, "caution": "Some of these results are doubtful; see the notes after them.", "structure": {"cell": {"a": 7.893, "b": 8.816, "c": 13.756, "beta": 122.64}, "sites": [["Ba", "4e", 0.1015, 0.0413, 0.2419], ["Ba", "4e", 0.2272, 0.6968, 0.0665], ["Ba", "4e", 0.3779, 0.1686, 0.0617], ["Rh", "2a", 0, 0, 0], ["Ag", "4e", 0.3057, 0.1112, 0.7551]], "relaxed_in": "r²SCAN", "starting_structure": "a calculated one from the Open Quantum Materials Database"}, "values": {"magnetic_order": "none", "kind_of_order_is_decided_in_this_method": true, "net_moment_μB_per_formula_unit": 0.0}, "ground_state": {"method": "r²SCAN", "program": "dft", "energy_above_hull_meV_per_atom": 5}, "notes_on_the_results": {"notes": ["No moments are counted, by the atomic spheres and the net moment, but the run that gives the ground state's energy is spin-polarised, which the real crystal may not be. Its spin density's absolute value adds up to 0.13 μB per atom. Other results here may be for a state without spin."]}}